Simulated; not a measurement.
{"formula": "LiZnAlF6", "space_group": "P-31c", "property": "relaxed structure and formation energy", "method": {"name": "r²SCAN", "program": "dft", "known_error": "On oxides and halides in our tests, it missed measured formation enthalpies by 0.07 eV per atom and volumes by 1% on average. Its competing phases and elements may have used any of our builds. Put on one zero, their energies agreed within 0.13 meV per atom in nine of ten, but about one magnetic run in fifty ended in another state."}, "notes": ["A learned potential took the relaxation's first steps, and DFT finished it. No distortion of lower symmetry was looked for, except any that an order of spins or orbitals brings, so the crystal may be unstable against one.", "The hull is built from a list of measured and predicted phases of these elements, in the same method. Most of those were relaxed by a learned potential and then loosely by DFT, which in a few left the potential's cell as it was.", "The formation energy is relative to bcc Li, hcp Zn, fcc Al and F₂ molecules.", "The gap of a halide in r²SCAN is typically 25 to 35% too narrow, by our tests."], "values": {"formation_energy_eV_per_atom": -3.261, "energy_above_hull_meV_per_atom": 45, "cohesive_energy_eV_per_atom": 4.58, "band_gap_eV": 6.68, "gap_is_direct": true, "least_direct_gap_eV": 6.68, "density_g_per_cm3": 3.73, "volume_Å3_per_atom": 10.56, "magnetic_order": "none", "dimensions_of_bonding": 3, "is_polar": false, "nearest_neighbours_Å": {"Al–F": 1.81, "Zn–F": 2.03, "Li–F": 2.12}, "neighbours": {"Li": "6 F at 2.12 Å [LiF₆ octahedron]", "Zn": "6 F at 2.03 Å [ZnF₆ octahedron, angles 77 to 97°]", "Al": "6 F at 1.81 Å [AlF₆ octahedron]", "F": "1 Al at 1.81 Å, 1 Zn at 2.03 Å and 1 Li at 2.12 Å"}, "shortest_distances_of_other_pairs_Å": {"Zn–Al": 2.9, "Li–Zn": 3.63, "Li–Al": 3.63}, "lowest_mixture_of_other_formulas": [{"formula": "Li3AlF6", "space_group": "C2/c", "share_of_atoms": 0.37, "formation_energy_eV_per_atom": -3.476, "structure_is_from": "the Materials Project"}, {"formula": "ZnF2", "space_group": "P4_2/mnm", "share_of_atoms": 0.333, "formation_energy_eV_per_atom": -2.591, "structure_is_from": "the Materials Project"}, {"formula": "AlF3", "space_group": "R-3c", "share_of_atoms": 0.296, "formation_energy_eV_per_atom": -3.87, "structure_is_from": "the Materials Project"}], "energy_above_that_mixture_meV_per_atom": 37}, "structure": {"cell": {"a": 5.014, "c": 8.732}, "sites": [["Li", "2b", 0, 0, 0], ["Zn", "2c", "1/3", "2/3", 0.25], ["Al", "2d", "2/3", "1/3", 0.25], ["F", "12i", 0.0325, 0.367, 0.6343]], "relaxed_in": "r²SCAN", "before_relaxation": {"source": "a calculated one from the Alexandria database", "space_group": "P-31c", "cell": {"a": 5.104, "c": 8.949}, "sites": [["Li", "2b", 0, 0, 0], ["Zn", "2c", "1/3", "2/3", 0.25], ["Al", "2d", "2/3", "1/3", 0.25], ["F", "12i", 0.0339, 0.3692, 0.6355]]}}, "notes_on_the_results": {"notes": ["Through its 6 F, Li shares corners with 6 Zn and 6 Al. Through its 6 F, Zn shares edges with 3 Al, and corners with 6 Li. Through its 6 F, Al shares edges with 3 Zn, and corners with 6 Li.", "The crystal lies 45 meV per atom above another structure of this formula, one built by analogy with a form of LiMgAlF₆, in space group P321. That structure has a formation energy of −3.306 eV per atom and 10.1 Å³ per atom, and is listed with 27 atoms in its primitive cell. On its own mesh of k-points, that structure's gap is 6.8 eV in r²SCAN.", "No moments survive from a start with parallel spins.", "The band gap is direct, at Γ."]}, "run_times": {"relaxation_and_ground_state": ["The learned potential PET-MAD, first guess at the structure, which DFT may not use (18 atoms): 6 s on 4 vCPUs (AMD EPYC).", "r²SCAN single point, 2 runs (18 atoms): 11 s (75 k-points, spin-polarised) and 16 s (320 k-points) on 4 vCPUs (Intel Xeon).", "r²SCAN relaxation (18 atoms, 75 k-points, 5 steps): 13 s on 4 vCPUs (Intel Xeon).", "r²SCAN single point with band energies, 2 runs (18 atoms, 75 k-points): 9 s (bands at 3 k-points) and 16 s (bands at 51 k-points) on 4 vCPUs (Intel Xeon).", "Together these used 4.7 vCPU-minutes."]}}